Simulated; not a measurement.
{"formula": "Ta2WRh", "space_group": "P4/mmm", "property": "orbital make-up of the electronic states", "method": {"name": "r²SCAN, with Löwdin's projections of the states", "program": "our DFT code", "known_error": "In our tests on 61 crystals, our DFT code and VASP agreed within 0.05 eV on a centre and 1 point on a share nine times in ten, but another choice of orbitals often changes a share by 10 to 60% of itself, and typically moves a centre by 0.1 eV, or by 0.3 for an early metal's d and 0.7 for a metal's p."}, "notes": ["Our DFT code projects the states on free atoms' orbitals, made orthogonal by Löwdin's method, and our own script averages over energy, so counts and shares are approximate.", "A shell's centre is the mean energy of the middle 80% of its filled states, over all its element's atoms, and its marks are the means around their 10% and 90% points. Its count includes its share of the bonds, so a formally empty shell has one too.", "Energies are from the Fermi level, and states are counted down to −12 eV, or −17 for Ta 5d and W 5d. A shell may have gaps between its marks, so its centre is a mean and needn't be a level. Weight in a distant band can pull a mark far out, and the centre too.", "Densities of states are of both spins, and are converged to about 5%, except beside narrow peaks and in dips. Those at the Fermi level are averaged over about 0.1 eV, so beside a steep edge they take in its tail.", "The rest of the states lies in shells that aren't named, such as most elements' outer s, or in no orbital, as between the atoms. Most metals' empty p shells aren't projected on, so their neighbours' counts and shares take in part of that weight.", "These states are calculated without spin–orbit coupling, which would split Ta 5d and W 5d."], "structure": {"cell": {"a": 3.224, "c": 6.297}, "sites": [["Ta", "2g", 0, 0, 0.2473], ["W", "1c", 0.5, 0.5, 0], ["Rh", "1d", 0.5, 0.5, 0.5]], "relaxed_in": "r²SCAN", "starting_structure": "a calculated one from the Alexandria database"}, "values": {"filled_shells": {"Ta 5d": {"electrons_per_atom": 3.9, "centre_eV": -3.03, "lower_mark_eV": -5.2, "upper_mark_eV": -0.9}, "W 5d": {"electrons_per_atom": 5.1, "centre_eV": -2.6, "lower_mark_eV": -4.9, "upper_mark_eV": -0.8}, "Rh 4d": {"electrons_per_atom": 8.2, "centre_eV": -3.56, "lower_mark_eV": -5.2, "upper_mark_eV": -1.4}}, "states_at_the_fermi_level_per_eV_per_atom": 0.65, "mean_states_per_eV_per_atom_in_ranges_from_the_fermi_level": {"−1.5 to 0 eV": 0.62, "−0.3 to 0 eV": 0.64, "0 to 0.3 eV": 0.69, "0 to 1.5 eV": 0.83}, "shares_at_the_fermi_level_percent": {"Ta 5d": 48, "Rh 4d": 24, "W 5d": 13, "the rest": 16}, "states_at_the_fermi_level_per_eV_per_atom_of_its_element": {"Ta 5d": 0.61, "W 5d": 0.33, "Rh 4d": 0.62}}, "ground_state": {"method": "r²SCAN", "program": "our DFT code", "energy_above_hull_meV_per_atom": 30, "magnetic_order": "none"}, "notes_on_the_results": {"notes": ["Within 1.5 eV of the Fermi level the density of states, per eV and atom and averaged over about 0.1 eV, is highest (1.03) at +0.50 eV. Within 1.5 eV of the Fermi level it is lowest (0.46) at −0.80 eV."]}, "run_times": {"this_property": ["Our DFT code, r²SCAN single point with density of states (4 atoms, 726 k-points, 4,400-point k-mesh for the density of states): 23 s on 4 vCPUs (AMD EPYC)."]}}